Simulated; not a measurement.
{"formula": "SrAgAsO4", "space_group": "Cmcm", "property": "point defect", "of": {"defect": "Cr on As's site"}, "method": {"name": "HSE06 supercell at one k-point, with the atoms held where r²SCAN left them after a search in PBEsol, and corrected for its size", "program": "VASP 6.6.1, with our DFT code for the band gap and the permittivities, and pydefect 0.10.1 for the correction", "known_error": "Twelve levels of V to Ni in five semiconductors, none an oxide or halide, lay 0.2 eV too near the valence band on average and up to 0.75."}, "notes": ["Charges from +1 to −1 were calculated, in a supercell of 84 atoms whose images lie 9.7 Å apart. There, at one mean-value k-point, away from Γ, VASP relaxed 15 defect structures with PBEsol, and then, with r²SCAN, the best at each charge that the defect held. A relaxation stops, often at its first step in the second functional, once it is predicted to gain under 4 meV more in the first or 8 meV in the second, and that gain is counted. One that runs out of steps may have up to 50 meV left. The size correction (after Kumagai and Oba) uses a static permittivity of 7.4 to 13.7 by axis.", "Where Cr has a partly filled d or f shell, its levels are less sure, since its structures and spins come from semilocal functionals, and a hybrid too can misplace such a shell.", "Only the nearest neighbours are listed, so longer bonds may be left out.", "The remaining notes are on the crystal's structure and ground state.", "r²SCAN puts Cu's and Ag's filled d levels too high, so such a compound's gap is typically 0.8 to 1.5 eV too narrow, and can close."], "caution": "Some of these results are doubtful; see the notes after them.", "values": {"host_band_gap_eV": 3.12, "stable_charges": [1, 0, -1], "transition_levels": [{"charges": "+1/0", "above_valence_band_eV": 1.38, "below_conduction_band_eV": 1.75}, {"charges": "0/-1", "above_valence_band_eV": 2.43, "below_conduction_band_eV": 0.7}]}, "structure": {"cell": {"a": 6.1, "b": 9.677, "c": 7.206}, "sites": [["Ag", "4c", 0, 0.3146, 0.25], ["Sr", "4a", 0, 0, 0], ["As", "4c", 0, 0.647, 0.25], ["O", "8f", 0, 0.2521, 0.5593], ["O", "8g", 0.2231, 0.541, 0.25]], "relaxed_in": "r²SCAN", "starting_structure": "a calculated one, made by putting other elements into a structure from the Materials Project or the Crystallography Open Database and relaxing it with the learned potential PET-OMat"}, "ground_state": {"method": "r²SCAN", "program": "our DFT code", "energy_above_hull_meV_per_atom": 37, "magnetic_order": "none"}, "notes_on_the_results": {"notes": ["VASP then ran HSE06 on three of the defect's structures and on the perfect cell, with the atoms held. Those are the states that were stable in r²SCAN or might become so, with any other spin that lay lowest in PBEsol but that neither of the two could hold, and the hybrid hasn't tested any other charge. The valence-band top is the perfect cell's highest level, moved by r²SCAN's step from its k-point to the true top, and the gap of 3.1 eV is HSE06's by our DFT code.", "As the Fermi level rises through the gap, the defect's charge goes from +1 to 0, then −1. (+1/0) lies 1.38 eV above the valence-band top and 1.75 eV below the conduction-band bottom. (0/−1) lies 2.43 eV above the valence-band top and 0.70 eV below the conduction-band bottom.", "Counting from the valence-band top, the study from r²SCAN's energies, in the same gap, has (+1/0) at 1.85 eV; (0/−1) at 2.75 eV.", "At a charge of +1, it has 4 O at 1.66 Å, where As had 4 O at 1.69 Å. At a charge of 0, with one unpaired electron and 91% of the atoms' spin on one Cr, it has 4 O at 1.68 to 1.73 Å, where As had 4 O at 1.69 Å. At a charge of −1, with two unpaired electrons and 96% of the atoms' spin on one Cr, it has 4 O at 1.76 to 1.79 Å, where As had 4 O at 1.69 Å.", "At a charge of +1, HSE06 leaves a force of 0.9 eV/Å, net of any in the perfect cell, on an atom, so that state might gain up to some tenths of an eV by relaxing.", "HSE06 often makes so wide a gap too narrow, by a few tenths of an eV or, in the widest, by over 2 eV, so levels may lie further from one edge or both than is given, and one just inside the true gap may be missed."]}, "run_times": {"this_property": ["Our DFT code, r²SCAN single point (14 atoms, 48 k-points): 7 s on 4 vCPUs (Intel Xeon).", "Our DFT code, HSE06 single point with band energies (14 atoms, 48 k-points, bands at 3 k-points): 52 s on 16 vCPUs (AMD EPYC).", "Our DFT code, r²SCAN single point with band energies (14 atoms, 90 k-points, bands at 4 k-points): 12 s on 4 vCPUs (Intel Xeon).", "Our DFT code, r²SCAN DFPT Γ-point phonons, permittivity and Born charges with their ground state (14 atoms, 72 k-points, further k-points of its own for the field's response): 6.0 min on 4 vCPUs (AMD EPYC 7R43).", "pydefect, finite-size charge corrections, 15 runs: 2 to 3 s each on 4 vCPUs, summing to 38 s.", "Its runs, timed or not, include those on the perfect crystal, and the semilocal search for the defect's structures."]}}